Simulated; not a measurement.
{"material": "Al2Sc", "space_group": "Fd-3m (227)", "method": "Plane-wave PAW DFT in our DFT code, on a perfect, fully ordered crystal, which may really be disordered, or stable only at another pressure or temperature. The main method, r²SCAN, relaxed it at 0 K within its space group, and searched its primitive cell for a lower electronic or magnetic state. Its Fermi surface is in r²SCAN, PBEsol, LAK (the meta-GGA of Lebeda, Aschebrock and Kümmel) and HSE06, all from that structure and any moments, with no further search. Spin–orbit coupling is left out unless it's named. The interpolated bands were cut into sheets at a row of energies, for a thermal mean at 295 K, and Chambers's formula was summed over the electrons' semiclassical orbits on them, without magnetic breakdown. Except in any section on phonons, the scattering isn't calculated. Every state is assumed to have either the same mean free path λ or the same relaxation time, whose size then cancels from the weak-field Hall coefficient.", "definitions": "The Hall tensor R is that of E = (R B) × J, and is negative for electrons. Its mean is a third of its trace. The Hall density is 1/|eR|, from that mean, and counts the carriers only for a single round pocket. ρλ is the resistivity times an equal path, and its mean is that of the mean conductivity. The Hall mobility is the size of the mean R over the mean resistivity, so in an anisotropic metal it mixes directions. It's left out where the anisotropy is extreme, or puts it above the mobility for every choice of axes. The ballistic conductance is per area of the named plane. x lies along a, y in the plane of a and b, and z at right angles to both.", "tests": "Our tests, as shares of a Hall tensor's largest component (or of 0.5e-10 m³/C, if that is more), for assumed scattering: in the main method, finer meshes and sheets moved about 4,000 metals' tensors at 0 K by a median 0.3%, about one in 100 by over 10%, and the worst by 56%. Our own sum over the triangles stands in for the orbits where the usual sheets failed, where ρλ differs over tenfold between directions, or where the tensors at 0 and 295 K lie very far apart. In PBEsol, VASP with BoltzTraP2 repeated 131 cells of up to 8 atoms within a median 2.5% for equal paths and 5% for equal times, though a tenth were over about 20% off, and the worst 73%. The finer settings moved the mean transverse magnetoresistance at 100 T nm by a median 0.3% of itself and up to 20%, where it's over 0.001%. HSE06's k-mesh is twice as coarse as the others', and neither it nor the phonons' meshes were tested.", "lab_check": "Our Hall coefficients missed their lab check, which was fixed beforehand for equal paths. In 15 nonmagnetic compounds at room temperature, two of them silicides and none an aluminide, the main method's differed from the measured ones by a median 59%, with one sign wrong, and 5 of 14 elements' signs were wrong too. For equal times the compounds' differed by 57%, with no sign wrong. With the phonons' own scattering they differed by 39%, with no sign wrong, in the 14 that gave a value. Most of the measurements are of films or were read off figures, and three doubtful ones were left out. Other studies of three of our worst misses, which we looked for only afterwards, differ from those used by up to tenfold and lie nearer to ours, so these figures may overstate our errors up to twofold.", "series": ["The Al–Sc system: Hall coefficients", "Crystals in Fd-3m with 4 Al and 2 X in the primitive cell: Hall coefficients", "Crystals in Fd-3m with 2 Sc and 4 X in the primitive cell: Hall coefficients"], "doubts": ["Some of these results are doubtful; see the notes after them."], "with_the_phonons'_scattering": {"method": "The linearised Boltzmann equation was solved at 295 K, at each functional's own 0 K lattice and without spin–orbit coupling, with harmonic phonons and their couplings from density-functional perturbation theory. It leaves out thermal expansion, anharmonicity, defects and all other scattering. The mean free path is ρλ over the resistivity, averaged over three axes.", "by_method": {"r²SCAN": {"Hall_coefficient_1e-10_m3_C": 2.65, "resistivity_uohm_cm": 15.9, "mean_free_path_nm": 8.69, "Hall_mobility_cm2_V_s": 17.0, "cell_lengths_A": [7.557, 7.557, 7.557]}}, "the_resistivity's_lab_check": "This method missed its lab check. At room temperature the main method differed from the measured phonon-limited resistivities of 10 compounds by a factor of 1.6 on average (7 too low). Studies of one compound can differ by 70%. It differed from 16 less certain values, most of which include defects' resistance, by a factor of 1.9 on average (15 too low)."}, "Hall_coefficient_at_295_K_for_assumed_scattering_1e-10_m3_C": {"r²SCAN": {"equal_mean_free_paths": 2.98, "equal_relaxation_times": 4.17}, "PBEsol": {"equal_mean_free_paths": 2.93, "equal_relaxation_times": 4.28}, "LAK": {"equal_mean_free_paths": 3.02, "equal_relaxation_times": 4.08}, "HSE06": {"equal_mean_free_paths": 3.01, "equal_relaxation_times": 4.0}}, "its_mean_for_equal_paths": {"sign": "All 4 methods with a value have it positive, though they share that assumption.", "range_across_methods_1e-10_m3_C": 0.09, "as_percent_of_their_mean_size": 3.0}, "from_that_mean": {"r²SCAN": {"sign": "as of holes", "Hall_density_1e22_per_cm3": 2.1, "Hall_density_per_atom": 0.377, "Hall_mobility_for_each_nm_of_path_cm2_V_s": 2.15}, "PBEsol": {"sign": "as of holes", "Hall_density_1e22_per_cm3": 2.13, "Hall_density_per_atom": 0.383, "Hall_mobility_for_each_nm_of_path_cm2_V_s": 2.11}, "LAK": {"sign": "as of holes", "Hall_density_1e22_per_cm3": 2.07, "Hall_density_per_atom": 0.372, "Hall_mobility_for_each_nm_of_path_cm2_V_s": 2.18}, "HSE06": {"sign": "as of holes", "Hall_density_1e22_per_cm3": 2.08, "Hall_density_per_atom": 0.373, "Hall_mobility_for_each_nm_of_path_cm2_V_s": 2.15}}, "by_band_in_r²SCAN_for_equal_paths": {"about": "The bands near the Fermi level, upwards in energy, but for those with next to no part. Two that a screw axis sticks together on a face of the zone count as one.", "bands": [{"percent_of_the_conductivity": 3.0, "part_of_the_mean_Hall_coefficient_1e-10_m3_C": 0.684}, {"percent_of_the_conductivity": 11.5, "part_of_the_mean_Hall_coefficient_1e-10_m3_C": 1.5}, {"percent_of_the_conductivity": 48.1, "part_of_the_mean_Hall_coefficient_1e-10_m3_C": 2.01}, {"percent_of_the_conductivity": 37.5, "part_of_the_mean_Hall_coefficient_1e-10_m3_C": -1.22}]}, "magnetoresistance": {"about": "The rise of the resistivity in a field, in % and to no finer than 0.001, for equal paths. It depends only on the field times the path. A mean is over fields and currents along x, y and z. These values have no lab check.", "transverse_mean": {"r²SCAN": {"100 T nm": 1.3, "1000 T nm": 41.0}, "PBEsol": {"100 T nm": 1.2, "1000 T nm": 40.0}, "LAK": {"100 T nm": 1.3, "1000 T nm": 42.0}, "HSE06": {"100 T nm": 1.2, "1000 T nm": 41.0}}, "longitudinal_mean": {"r²SCAN": {"100 T nm": 0.91, "1000 T nm": 24.0}, "PBEsol": {"100 T nm": 0.89, "1000 T nm": 23.0}, "LAK": {"100 T nm": 0.94, "1000 T nm": 25.0}, "HSE06": {"100 T nm": 0.89, "1000 T nm": 23.0}}}, "Fermi_surface": {"r²SCAN": {"rho_lambda_1e-16_ohm_m2": 13.8, "mean_speed_1e5_m_s": 4.92, "ballistic_conductance_1e15_S_m2": {"(001)": 0.528, "(110)": 0.544, "(111)": 0.545}}, "PBEsol": {"rho_lambda_1e-16_ohm_m2": 13.9, "mean_speed_1e5_m_s": 4.44, "ballistic_conductance_1e15_S_m2": {"(001)": 0.526, "(110)": 0.542, "(111)": 0.543}}, "LAK": {"rho_lambda_1e-16_ohm_m2": 13.8, "mean_speed_1e5_m_s": 5.17, "ballistic_conductance_1e15_S_m2": {"(001)": 0.528, "(110)": 0.544, "(111)": 0.545}}, "HSE06": {"rho_lambda_1e-16_ohm_m2": 14.0, "mean_speed_1e5_m_s": 6.0, "ballistic_conductance_1e15_S_m2": {"(001)": 0.519, "(110)": 0.537, "(111)": 0.536}}}, "at_0_K": {"Hall_coefficient_1e-10_m3_C": {"r²SCAN": {"equal_mean_free_paths": 2.96, "equal_relaxation_times": 4.15}}, "largest_change_of_a_component_with_finer_meshes_and_sheets_in_r²SCAN": {"equal_mean_free_paths": {"1e-10_m3_C": 0.003, "percent_of_the_largest_component": 0.1}, "equal_relaxation_times": {"1e-10_m3_C": 0.007, "percent_of_the_largest_component": 0.2}}}, "copper_calculated_likewise": {"Hall_coefficient_at_295_K_1e-10_m3_C": {"with_the_phonons'_scattering": {"r²SCAN": -0.399, "PBEsol": -0.389, "RPBE": -0.477}, "equal_mean_free_paths": {"r²SCAN": -0.357, "PBEsol": -0.358, "LAK": -0.35, "HSE06": -0.375}, "equal_relaxation_times": {"r²SCAN": -0.452, "PBEsol": -0.453, "LAK": -0.444, "HSE06": -0.472}}, "transverse_magnetoresistance_at_100_T_nm_percent": {"r²SCAN": 0.027, "PBEsol": 0.027, "LAK": 0.027, "HSE06": 0.028}}, "structure_in_r²SCAN": {"conventional_cell": {"lengths_A": [7.557, 7.557, 7.557], "angles_deg": [90.0, 90.0, 90.0]}, "primitive_vectors_A": [[0.0, 3.7785, 3.7785], [3.7785, 0.0, 3.7785], [3.7785, 3.7785, 0.0]], "fractional_sites": [["Sc", 0.0, 0.0, 0.0], ["Sc", 0.25, 0.25, 0.25], ["Al", 0.625, 0.625, 0.625], ["Al", 0.125, 0.625, 0.625], ["Al", 0.625, 0.125, 0.625], ["Al", 0.625, 0.625, 0.125]]}, "notes_on_the_results": {"doubts": ["In HSE06 the program warned of a possible lower state, with a gap or unpaired spins, though true metals can get that warning too. None was searched for."]}, "run_times": ["r²SCAN relaxation of the crystal, with a search for lower electronic states, in our DFT code (6 atoms): 40 s on 16 vCPUs (AMD EPYC).", "r²SCAN Fermi sheets at 295 K, with their orbits in a magnetic field, in our DFT code (6 atoms): 241 s on 16 vCPUs (AMD EPYC).", "r²SCAN Fermi sheets at 0 K, with their orbits in a magnetic field, in our DFT code, 2 runs (6 atoms): 26 to 45 s each on 16 vCPUs (AMD EPYC 9755).", "PBEsol Fermi sheets at 295 K, with their orbits in a magnetic field, in our DFT code (6 atoms): 129 s on 16 vCPUs (AMD EPYC 9R45).", "LAK Fermi sheets at 295 K, with their orbits in a magnetic field, in our DFT code (6 atoms): 155 s on 16 vCPUs (AMD EPYC).", "HSE06 Fermi sheets at 295 K, with their orbits in a magnetic field, in our DFT code (6 atoms): 290 s on 16 vCPUs (AMD EPYC 9755).", "r²SCAN phonons and their Hall coefficient, in our DFT code (6 atoms): 543 s on 32 vCPUs (Intel Xeon)."]}